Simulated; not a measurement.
{"formula": "La3RhZn", "space_group": "Fmmm", "property": "magnetic moments under pressure", "method": {"name": "r²SCAN, from cells of slightly less and more volume with the shape and atoms relaxed, at 0 K", "program": "dft", "known_error": "In our tests of r²SCAN on three strongly magnetic metals, the net moment's fall with pressure was within 12% of the measured one in two of them, but three times too small in YFe₂, and in 29 crystals whose d ln m/d ln V was 1 or more, another meta-GGA found no magnetic order in half, and typically differed by a factor of two in the rest."}, "caution": "The crystal's structure or ground state is in some doubt; see the notes after the results.", "structure": {"cell": {"a": 6.663, "b": 9.656, "c": 16.564}, "sites": [["La", "8i", 0, 0, 0.2013], ["La", "16m", 0, 0.1932, 0.403], ["Rh", "8f", 0.25, 0.25, 0.25], ["Zn", "8g", 0.1846, 0, 0]], "relaxed_in": "r²SCAN", "starting_structure": "a calculated one from the Alexandria database"}, "values": {"log_moment_slope_with_log_volume": null, "hydrostatic_bulk_modulus_GPa": null}, "ground_state": {"method": "r²SCAN", "program": "dft", "energy_above_hull_meV_per_atom": 47, "magnetic_order": "ferromagnetic", "kind_of_order_is_decided_in_this_method": false}, "notes_on_the_results": {"notes": ["Under pressure the cell's shape doesn't follow smoothly, so the numbers that follow may be far off, and don't count as results. With 2% less and more volume (steps of 0.02 in ln V), and the shape and atoms relaxed, in the same magnetic order, the pressure changes by +1.04 and −0.94 GPa, which is a bulk modulus of 49.5 GPa. Each 1% of volume changes a by 0.28%, b by 0.79% and c by −0.07%. The moments are lost when squeezed, so no slope is given. From the squeezed cell to the stretched one, the integral of the spin density's size is 0.000, 0.054 and 0.074 μB per atom.", "The remaining notes are on the crystal's structure and ground state.", "DFT often gives a metal weak moments that the real one lacks, so this one's may not be real."]}, "run_times": {"this_property": ["r²SCAN relaxation in a fixed cell, 10 runs (10 atoms, 300 k-points, spin-polarised): from 59 s (2 steps) to 2.6 min (4 steps) on 16 vCPUs, summing to 18 min."]}}